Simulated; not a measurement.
{"molecule": "Ga(EtCp)Me2", "what": "The cross section and rate for the ionisation of (ethylcyclopentadienyl)dimethylgallium by electrons, with its polarisability, in the gas", "formula": "C9H15Ga", "ligands": {"EtCp": "ethylcyclopentadienyl", "Me": "methyl"}, "about": "Each species is calculated as one molecule in vacuum, in its lowest form found. Molecules are chosen to fill series, and some have never been made.", "series": ["The ions of M(EtCp)Me2, in the gas", "The ions of GaMe2X, in the gas", "The ions of Ga(EtCp)Meₙ, in the gas"], "method": {"structure": "The lowest form found of the neutral, a singlet, from starts that the learned potential OrbMol-v2 proposed. It was relaxed in ωB97X-D3(BJ), in PySCF.", "cross_section": "The binary-encounter-Bethe (BEB) model of Kim and Rudd (Phys. Rev. A 50, 3954), a formula with no fitted constant, on the binding and kinetic energies of Hartree–Fock orbitals from PySCF 2.15.1. Those are in def2-TZVP. The level with the largest share (94%) of the orbital that ωB97X-D3(BJ)'s ion lacks is moved to ωB97M-V's vertical ionisation energy, as is any that lies above that, and the others keep Hartree–Fock's energies, which are often too deep. The rates depend strongly on those levels, so they're rougher than the peak. It's the total over all the ions that a collision gives, but leaves out excitation followed by autoionisation. Orbitals of like energies are listed together. Atoms beyond Ne have that basis uncontracted, and SBKJC core potentials, after Huo and Kim (Chem. Phys. Lett. 319, 576). Ionisation from those cores is left out.", "on_G₀W₀'s_levels": "The same sum, on ωB97X-D3(BJ)'s orbitals in that basis, with their binding energies from PySCF's G₀W₀ (density-fitted, by analytic continuation), and with no level moved. Each estimates a band of the photoelectron spectrum, without spin–orbit coupling, though beyond about 20 eV a real band often breaks up into satellites. Levels that DFT puts deeper than 40 eV only keep DFT's energies, and are marked so. A level's make-up is Löwdin's, in the free atoms' orbitals.", "dipole_and_polarisability": "ωB97M-V without its VV10 term, in PySCF, with all electrons in x2c-TZVPPall and diffuse functions. The polarisability is the electronic part alone, from the dipole in small static fields."}, "checks_against_measurements": ["On 13 measured peak cross sections of main-group molecules (etchants, CO2 and halides of Si, Ga, Ge and Sn), BEB on Hartree–Fock's levels is off by a mean of 1.54 Å² (20.6%), and it misses the limits that were set beforehand (20% in values, 50% in their differences, and 85% of those with the right sign). Its mean signed error is -9.8%, and its largest is 3.71 Å². Its differences between related molecules are 38% off, and 10 of the 11 that are clearly not zero have the right sign. On those 13, BEB on G₀W₀'s levels is off by 22.7%, and misses the limits too. On 7 more (alcohols, oxides of nitrogen and C2H2), which are too few to judge, the two are off by 12.5% and 20.6%, or 16.1% and 19.5% with a rough value for SiMe4.", "The rates, and the cross sections away from the peak, aren't checked.", "On 240 measured photoelectron bands up to 20 eV, of 50 small closed-shell molecules with no metal (matched in order), G₀W₀ is off by a mean of 0.24 eV (1.6%) and at most 1.0 eV, which passes the limit of 3% that was set beforehand. On 58 measured first bands of closed shells, many with heavy atoms, G₀W₀ is off by a mean of 0.15 eV (1.3%) and at most 0.5 eV, which passes the limit of 3% that was set beforehand. Radicals' aren't checked.", "On 16 measured polarisabilities (of hydrides, halides, three metallocenes and OsO4), ωB97M-V is off by a mean of 0.31 Å³ (3.6%), which passes the limit of 6% that was set beforehand, as do its trends. It had no case like this one, so this counts as unchecked."], "vertical_ionisation_energy_eV": {"ωB97M-V": 7.99, "PBE0-D3(BJ)": 7.89, "r²SCAN-D4": 7.81, "B2GP-PLYP-D3(BJ)": 8.06}, "Hartree–Fock_orbitals_[binding_eV,kinetic_eV,electrons]": [[8.2, 31.1, 2, "moved to the ionisation energy"], [8.5, 31.7, 2], [10.5, 33.8, 2], [12.2, 31.0, 2], [13.1, 34.6, 4], [14.0, 32.7, 4], [14.4, 29.1, 6], [14.7, 27.0, 4], [14.7, 29.9, 2], [15.4, 28.6, 2], [16.2, 26.1, 2], [16.7, 25.0, 2], [18.3, 29.6, 2], [19.4, 33.3, 2], [20.1, 35.3, 2], [22.9, 36.5, 2], [24.7, 37.8, 4], [25.8, 41.9, 4], [28.5, 38.0, 2], [31.0, 252.6, 2], [31.3, 345.4, 8], [31.9, 140.4, 2], [122.5, 166.7, 6], [178.5, 88.6, 2], [305.3, 435.9, 18]], "BEB_cross_section_Å²": {"8 eV": 0.0028, "10 eV": 0.775, "12 eV": 1.78, "15 eV": 3.86, "20 eV": 9.23, "30 eV": 17.1, "50 eV": 23.6, "70 eV": 25.0, "100 eV": 24.3, "200 eV": 19.3, "500 eV": 11.5, "1000 eV": 7.02}, "its_peak": {"eV": 74, "Å²": 25.0}, "BEB_rate_coefficient_for_Maxwellian_electrons_m³_per_s": {"kT = 2 eV": {"value": 9.8e-16, "with_the_methods'_highest_and_lowest_ionisation_energies": [9.6e-16, 1e-15]}, "kT = 3 eV": {"value": 6.3e-15, "with_the_methods'_highest_and_lowest_ionisation_energies": [6.2e-15, 6.5e-15]}, "kT = 5 eV": {"value": 3.6e-14, "with_the_methods'_highest_and_lowest_ionisation_energies": [3.5e-14, 3.6e-14]}, "kT = 10 eV": {"value": 1.8e-13, "with_the_methods'_highest_and_lowest_ionisation_energies": [1.7e-13, 1.8e-13]}}, "on_G₀W₀'s_levels": {"G₀W₀_levels_[binding_eV,kinetic_eV,electrons,make-up]": [[8.1, 34.1, 2, "89% C 2p"], [8.3, 34.2, 2, "91% C 2p"], [9.9, 36.0, 2, "74% C 2p"], [11.3, 33.0, 2, "74% C 2p"], [12.0, 35.7, 4, "70% C 2p, 27% H 1s"], [13.0, 34.2, 6, "71% C 2p, 25% H 1s"], [13.6, 29.6, 6, "64% C 2p, 32% H 1s"], [13.8, 26.4, 4, "61% C 2p, 32% H 1s"], [14.2, 29.9, 2, "68% C 2p, 23% H 1s"], [15.0, 25.9, 4, "68% C 2p, 20% H 1s"], [16.5, 31.2, 2, "65% C 2p, 21% H 1s"], [17.3, 33.4, 2, "55% C 2p, 24% H 1s"], [17.8, 36.3, 2, "51% C 2p, 23% C 2s"], [20.2, 37.9, 2, "38% C 2s, 31% C 2p"], [21.7, 49.9, 4, "48% C 2s, 36% H 1s"], [22.0, 45.1, 2, "53% C 2s, 28% C 2p"], [22.2, 50.2, 2, "50% C 2s, 27% C 2p"], [24.7, 182.9, 2, "46% Ga 3d, 31% C 2s"], [25.2, 245.9, 2, "66% Ga 3d, 20% C 2s"], [25.3, 320.0, 6, "90% Ga 3d"], [25.3, 352.0, 2, "99% Ga 3d"], [26.6, 43.9, 2, "64% C 2s, 22% C 2p"], [104.7, 165.6, 6, "100% Ga 3p", "DFT's"], [155.6, 87.9, 2, "99% Ga 3s", "DFT's"], [279.3, 435.5, 18, "99% C 1s", "DFT's"]], "BEB_cross_section_Å²": {"10 eV": 0.754, "12 eV": 1.87, "15 eV": 4.85, "20 eV": 11.1, "30 eV": 19.9, "50 eV": 26.8, "70 eV": 28.0, "100 eV": 27.1, "200 eV": 21.4, "500 eV": 12.7, "1000 eV": 7.79}, "its_peak": {"eV": 71, "Å²": 28.0}, "BEB_rate_coefficient_for_Maxwellian_electrons_m³_per_s": {"kT = 2 eV": 1.1e-15, "kT = 3 eV": 7.3e-15, "kT = 5 eV": 4.2e-14, "kT = 10 eV": 2e-13}, "agreement": "Its first level, at 8.12 eV, is 2% above ωB97M-V's vertical ionisation energy. Its peak is 12% above that on Hartree–Fock's levels, and its rate at kT = 3 eV is 16% above theirs."}, "in_ωB97M-V": {"dipole_moment_D": 0.78, "mean_polarisability_Å³": 20.1}, "atoms_in_ωB97X-D3(BJ)_Å": "Ga 0.000 0.000 0.000; C 0.079 -3.122 0.329; C -1.191 -2.528 0.231; C -2.323 -2.965 -0.662; C -2.684 -1.931 -1.734; C -1.211 -1.391 1.092; C 0.100 -1.310 1.735; C 0.870 -2.385 1.232; H 0.417 -3.976 -0.262; H -2.047 -3.917 -1.143; H -3.215 -3.177 -0.046; H -1.821 -1.729 -2.388; H -2.988 -0.976 -1.275; H -3.517 -2.279 -2.365; H -2.101 -0.846 1.415; H 0.349 -0.670 2.584; H 1.911 -2.588 1.489; C 0.877 -0.527 -1.668; H 1.892 -0.101 -1.706; H 0.317 -0.122 -2.525; H 0.950 -1.617 -1.773; C -0.390 1.861 0.522; H -0.841 1.923 1.524; H 0.528 2.470 0.520; H -1.088 2.325 -0.195", "run_times": ["ωB97X-D3(BJ) relaxations of a neutral species, with its vibrations, and its single points in four functionals and with spin–orbit coupling, and its ions at that structure, its Hartree–Fock orbitals and its dipole in small fields, in PySCF (25 atoms): 1,695 s on 16 vCPUs (AMD EPYC).", "ωB97X-D3(BJ) single points of a neutral and its cation, with the neutral's Hartree–Fock orbitals and G0W0 levels, in PySCF (25 atoms): 369 s on 16 vCPUs (AMD EPYC)."]}